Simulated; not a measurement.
{"formula": "Bi2O2Se", "space_group": "I4/mmm", "property": "a calculation that gave no result", "of": {"calculation": "a search for hops in a learned potential", "settings": {"ion": "Bi", "by": "vacancy"}}, "method": {"name": "a search for hops in a learned potential, for the crystal as relaxed in r²SCAN", "program": "UPET 0.3.1, and the DFT code"}, "notes": ["The remaining notes are on the crystal's structure and ground state.", "Without spin–orbit coupling, the gap in r²SCAN of a compound of Pb, Bi or Po can be far wider than the real one, as it is in PbTe and Bi₂Te₃.", "With spin–orbit coupling a gap in r²SCAN is usually too narrow, so it needn't be nearer the real one than the gap without."], "structure": {"cell": {"a": 3.893, "c": 12.287}, "sites": [["Bi", "4e", 0, 0, 0.3524], ["O", "4d", 0, 0.5, 0.25], ["Se", "2a", 0, 0, 0]], "relaxed_in": "r²SCAN", "starting_structure": "a calculated one from the Materials Project"}, "ground_state": {"method": "r²SCAN", "program": "dft", "energy_above_hull_meV_per_atom": 0, "magnetic_order": "none"}, "notes_on_the_results": {"notes": ["No barrier is given for Bi by vacancies, since the search in the learned potential failed to reach the saddle of a hop that may decide the barrier, and a second search, in PET-OMat, gave no sound path either. So DFT had no sound path to calculate. The search ran in the learned potential PET-MAD, in a supercell of 45 atoms that repeats every 10.3 Å, with the crystal's lattice held. The vacancy and its saddles were then relaxed again in a cell of 270 atoms (16.9 Å), whose energies are given. The potential has no notion of charge. Energies are counted from the vacancy's lowest form. The lowest hops are one of 3.63 Å along c, with its saddle at 1.03 eV; one of 3.89 Å along a, at 2.22 eV. Of 4 candidate hops, 2 were followed to a saddle. As the potential relaxes them, without DFT, the hops that it followed to a saddle cross the crystal in the ab plane at 2.22 eV, which is at best an upper limit. That figure doesn't count as a value. Halfway along, and roughly relaxed by the potential in the smaller cell, one hop whose saddle wasn't reached lies at 2.44 eV. The search broke down there, so that is no result. Every barrier, place, length and energy here, but the perfect crystal's, comes from structures that the learned potential relaxed and DFT didn't. Fixed settings of the search for hops, unless a run says otherwise: BFGS relaxes the defect's forms to 0.015 eV/Å or for 150 steps, whichever comes first. A band starts with 5 to 9 images between its ends, and has springs of 1 eV/Å² and the improved tangent. FIRE moves it to 0.3 eV/Å or for 25 steps, and then, with its top image climbing and looser limits for the others, to 0.04 eV/Å or for 80 steps. A band that passes a resting place is split there. A top image that hasn't settled is then moved on its own, by BFGS. A hop is given up if its ends relax to other places, if over 0.12 eV/Å is left on its top image, or if an atom jumps over 2.2 Å between images. In a larger cell BFGS relaxes each form and saddle to 0.01 eV/Å or for 110 steps, with a saddle kept from moving along its band. Any band still running 120 minutes into the search is stopped, and so is any relaxation at 180 minutes. Within one search, any second potential only recalculates the energies, with no atom moved, and its figures aren't given here."]}, "run_times": {"this_calculation": ["The learned potential PET-MAD, relaxations and nudged elastic bands for a vacancy's hops (44 atoms, at least 2 paths, minima and saddles relaxed again with 269 atoms): 3.4 min on 16 vCPUs (AMD EPYC).", "The learned potential PET-OMat, relaxations and nudged elastic bands for a vacancy's hops (44 atoms, at least 2 paths, minima and saddles relaxed again with 269 atoms): 3.9 min on 16 vCPUs (Intel Xeon).", "Together these used 2.0 vCPU-hours."]}}